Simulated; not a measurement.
{"formula": "Cs2NaRuOF5", "space_group": "I4mm", "property": "effective masses", "method": {"name": "r²SCAN without spin–orbit coupling or phonons, as the bare bands' conductivity masses, averaged over each edge's carriers at 300 K", "program": "The DFT code and BoltzTraP2 26.3.1"}, "notes": ["A carrier's mass is the harmonic mean over directions.", "The distance to the next band is the least at one k-point, among the states within 0.1 eV of the edge.", "The masses are averaged over magnetic domains.", "The moments are held in their order, which a real crystal may have lost at 300 K. Another order, even of nearly the same energy, can halve or double a heavy mass.", "Values are capped at 50 mₑ. A heavier mass is only rough, and the interpolation's noise can make it far too light.", "The remaining notes are on the crystal's structure and ground state.", "r²SCAN can choose the wrong magnetic order, or give one to a crystal that really has none."], "caution": "Some of these results are doubtful; see the notes after them.", "structure": {"cell": {"a": 6.23, "c": 8.674}, "sites": [["Cs", "4b", 0, 0.5, 0], ["Na", "2a", 0, 0, 0.25], ["Ru", "2a", 0, 0, 0.7398], ["O", "2a", 0, 0, 0.5353], ["F", "2a", 0, 0, 0.9784], ["F", "8c", 0.229, 0.229, 0.7513]], "relaxed_in": "r²SCAN", "starting_structure": "a calculated one from the Open Quantum Materials Database"}, "values": {"electron_mass_mₑ": 31, "electron_masses_by_direction_mₑ": {"in the ab plane": 40, "along c": 22}, "electron_density_of_states_mass_mₑ": 17, "effective_density_of_conduction_states_at_300_K_per_cm3": 1.7e+21, "distance_to_the_next_conduction_band_of_its_spin_eV": 0.0, "hole_mass_mₑ": "over 50", "hole_masses_by_direction_mₑ": {"in the ab plane": "over 50", "along c": "over 50"}, "hole_density_of_states_mass_mₑ": 27, "effective_density_of_valence_states_at_300_K_per_cm3": 3.5e+21, "distance_to_the_next_valence_band_of_its_spin_eV": 0.31}, "ground_state": {"method": "r²SCAN", "program": "dft", "energy_above_hull_meV_per_atom": 5, "magnetic_order": "antiferromagnetic"}, "notes_on_the_results": {"notes": ["Holes: 350 mₑ in the ab plane and 230 along c, with a harmonic mean of 300. Their density-of-states mass, with all bands and valleys, is 26.6 mₑ. At the edge's own wavevector, the next band of its spin lies 0.36 eV lower. Among the states within 0.1 eV of the edge, that vertical distance falls to about 0.31 eV.", "The gap of these bands, 1.63 eV, is well under HSE06's, 3.36, so their edges may be other states than the real ones, or have other shapes.", "The magnetic cell is twice as large as the crystal's primitive cell. That folds the bands, so the next band can be the same one, brought from another wavevector.", "The interpolation failed our checks on a uniform k-mesh of 150 points, so these masses are from one of 500, with any finer points near the band edges.", "The remaining notes are on the crystal's structure and ground state.", "Without a U, the gap in r²SCAN of a compound with moments on an open d shell can be several times too narrow.", "The ground state leaves out spin–orbit coupling, which is strong on Ru, and can change or remove the moments, and with them the order and any gap."], "on_the_method": {"known_error": "We have no test on magnets or on bands as narrow as its electrons' and holes', whose masses depend strongly on the functional, and whose real carriers often hop as small polarons."}}, "run_times": {"this_property": ["r²SCAN single point with band energies, 9 runs (20 atoms, 108 k-points, spin-polarised): from 26 s (bands at 36 k-points) to 3.9 min (bands at 320 k-points) on 16 vCPUs (Intel Xeon), summing to 17 min.", "BoltzTraP2, band interpolation and Boltzmann transport, 2 runs (20 atoms, 10 bands): 5 s (65 irreducible k-points) and 5 s (214 irreducible k-points) on 4 vCPUs (AMD EPYC).", "Together these used 4.5 vCPU-hours."]}}